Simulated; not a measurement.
{"formula": "NpHI2", "space_group": "Cm", "property": "relaxed structure and formation energy", "method": {"name": "r²SCAN+rVV10", "program": "dft", "known_error": "On compounds of Pa to Cm in our tests, with or without rVV10, it missed over 50 measured formation enthalpies by 0.07 to 0.08 eV per atom and 147 volumes by 2.2% on average."}, "notes": ["A learned potential took the relaxation's first steps, and DFT finished it. No distortion of lower symmetry was looked for, except any that an order of spins or orbitals brings, so the crystal may be unstable against one.", "The values with spin–orbit coupling rest on a further run, with no atom moved and the spins started along c. All the others leave it out. With Pa to Cm we haven't tested the coupling's effect on the formation energy against measurement, and it can differ much between functionals and between programs.", "The hull is built from a list of measured and predicted phases of these elements, in the same method. Most of those were relaxed by a learned potential and then loosely by DFT, which in a few left the potential's cell as it was.", "In our tests the cohesive energies of Th to Cm missed by up to 1 eV per atom.", "The formation energy leaves out zero-point energy, which matters with so much hydrogen.", "A label such as I1 counts that element's sites, in the structure's order.", "The formation energy is relative to α-Np, H₂ molecules and solid I₂.", "A partly filled 5f shell has several states in r²SCAN, and a calculation can end in one that is up to 0.1 eV per atom above the lowest, with another gap and another ranking of the magnetic orders.", "The moments on neptunium are the spins alone, without the orbital moment, which opposes the spin and is usually as large or larger. The real moments on neptunium, and their order, may be quite different, or they may vanish.", "Neptunium has no stable isotope, so this crystal is radioactive.", "With spin–orbit coupling a gap in r²SCAN+rVV10 is usually too narrow, so it needn't be nearer the real one than the gap without.", "r²SCAN+rVV10 can choose the wrong magnetic order, or give one to a crystal that really has none."], "caution": "Some of these results are doubtful; see the notes after them.", "values": {"formation_energy_eV_per_atom": -1.221, "energy_above_hull_meV_per_atom": 0, "cohesive_energy_eV_per_atom": 3.76, "band_gap_eV": 1.64, "gap_is_direct": true, "least_direct_gap_eV": 1.64, "density_g_per_cm3": 7.26, "volume_Å3_per_atom": 28.13, "magnetic_order": "antiferromagnetic", "kind_of_order_is_decided_in_this_method": false, "net_moment_μB_per_formula_unit": 0.0, "formation_energy_with_spin_orbit_eV_per_atom": -1.159, "band_gap_with_spin_orbit_eV": 1.44, "dimensions_of_bonding": 2, "is_polar": true, "nearest_neighbours_Å": {"Np–H": 2.35, "H–I": 3.18}, "neighbours": {"Np": "3 H (2 at 2.35 and 1 at 2.38 Å) and 6 I (4 at 3.19 and 2 at 3.22 Å)", "H": "3 Np (2 at 2.35 and 1 at 2.38 Å)", "I1": "3 H (1 at 3.18 and 2 at 3.21 Å) and 3 Np (2 at 3.19 and 1 at 3.22 Å)", "I2": "3 H (1 at 3.19 and 2 at 3.22 Å) and 3 Np (2 at 3.19 and 1 at 3.22 Å)"}, "lowest_mixture_of_other_formulas": null, "energy_above_that_mixture_meV_per_atom": null}, "structure": {"cell": {"a": 7.096, "b": 4.082, "c": 8.118, "beta": 106.84}, "sites": [["Np", "2a", 0, 0, 0], ["H", "2a", 0.3345, 0, 0.9994], ["I", "2a", 0.5713, 0, 0.7213], ["I", "2a", 0.7559, 0, 0.2785]], "relaxed_in": "r²SCAN+rVV10", "before_relaxation": {"source": "a calculated one from the Alexandria database", "space_group": "Cm", "cell": {"a": 6.926, "b": 3.998, "c": 8.456, "beta": 105.14}, "sites": [["Np", "2a", 0, 0, 0], ["H", "2a", 0.3333, 0, 0.9999], ["I", "2a", 0.5821, 0, 0.7344], ["I", "2a", 0.7512, 0, 0.2656]]}}, "notes_on_the_results": {"notes": ["The crystal's structure is within 0.1 Å of space group R3m.", "Through its 3 H and 6 I, Np shares faces with 6 Np.", "The strongest bonds, judged by their lengths, form layers, and the shortest contact between those is I–I at 4.17 Å.", "No other structure of this formula was found to lie lower.", "The magnetic order is undecided, since the lowest states are too close to rank with confidence.", "The gap depends on the order: in r²SCAN+rVV10 and on the same k-points, another state, with a net moment of 4.0 μB per formula unit, has a gap that is 0.36 eV narrower.", "Its gap is called direct or indirect in the zone of the magnetic cell, which is 4 times as large as the crystal's primitive cell and folds its bands. r²SCAN puts the filled 5f levels of neptunium too high and the empty ones too low, so the real gap may be much wider than r²SCAN's, as it was by 1.5 to 2 eV in our tests of three dioxides."]}, "run_times": {"relaxation_and_ground_state": ["The learned potential PET-OMat, first guess at the structure, which DFT may not use (4 atoms): 6 s on 4 vCPUs (Intel Xeon).", "r²SCAN+rVV10 single point, 7 runs (spin-polarised): from 31 s (4 atoms, 100 k-points, light settings) to 3.2 min (8 atoms, 50 k-points, light settings) on 4 vCPUs, summing to 10 min.", "r²SCAN+rVV10 single point, 3 runs (16 atoms, spin-polarised): from 1.9 min (30 k-points, light settings) to 28 min (96 k-points) on 16 vCPUs (Intel Xeon), summing to 51 min.", "r²SCAN+rVV10 relaxation, 5 runs (spin-polarised): from 2.5 min (4 atoms, 100 k-points, 2 steps) to 33 min (16 atoms, 24 k-points, 8 steps) on 4 vCPUs (Intel Xeon), summing to 59 min.", "r²SCAN+rVV10 relaxation, 4 runs (spin-polarised): from 87 s (4 atoms, 324 k-points, 2 steps) to 26 min (16 atoms, 96 k-points, 6 steps) on 16 vCPUs, summing to 56 min.", "r²SCAN+rVV10 relaxation (16 atoms, 96 k-points, spin-polarised, 2 steps): 3.1 min on one H100 GPU.", "r²SCAN+rVV10 relaxation, with its SCF unconverged, 2 runs (16 atoms, 96 k-points, spin-polarised): 6.1 to 8.9 min each on 16 vCPUs.", "r²SCAN+rVV10 relaxation, with its SCF unconverged (16 atoms, 24 k-points, spin-polarised): 10 min on 4 vCPUs (Intel Xeon).", "r²SCAN+rVV10 single point, with its SCF unconverged, 2 runs (16 atoms, 96 k-points, spin-polarised): 23 to 41 min each on 4 vCPUs (Intel Xeon).", "r²SCAN+rVV10 single point with band energies (16 atoms, 96 k-points, bands at 74 k-points, spin-polarised): 2.2 min on one H100 GPU.", "r²SCAN+rVV10 single point with band energies (16 atoms, 96 k-points, bands at 21 k-points, spin-polarised): 8.7 min on 16 vCPUs (AMD EPYC).", "r²SCAN+rVV10 single point with band energies (16 atoms, 16 k-points, bands at 13 k-points, spin-polarised): 15 min on 4 vCPUs (Intel Xeon 6975P-C).", "r²SCAN+rVV10+SOC single point with band energies, with its SCF unconverged, 2 runs (16 atoms, 16 k-points, bands at 13 k-points): 19 min to 1.7 h each on 4 vCPUs.", "r²SCAN+rVV10+SOC single point with band energies, 2 runs (16 atoms, 16 k-points): 94 s (bands at 13 k-points) and 2.6 min (with a search for the band edges over many further k-points) on one H100 GPU.", "Together these used 53 vCPU-hours and 9.5 min of an H100."]}}